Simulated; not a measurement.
{"formula": "ZrTiAs2", "space_group": "P6_3mc", "property": "plasma frequency and Fermi velocity", "method": {"name": "r²SCAN", "program": "The DFT code and BoltzTraP2 26.3.1", "known_error": "In our tests on 28 metals, its plasma frequencies missed the measured ones by 13% in the median and were mostly too high, most of all in the magnets Fe and FeSn, at 1.7 and 2.6 times the measured."}, "notes": ["BoltzTraP2 interpolated the bands from 325 irreducible k-points. The sums over the Fermi surface are at 300 K, without spin–orbit coupling. The plasma frequency is Drude's, unscreened. All electrons are taken to have one mean free path λ, which isn't calculated. Correlations that make electrons heavier are left out."], "values": {"plasma_frequency_eV": 2.57, "rms_fermi_velocity_1e5_m_per_s": 3.4, "resistivity_times_mean_free_path_1e-16_ohm_m2": 27.4, "lowest_plasma_frequency_eV": 2.05, "highest_plasma_frequency_eV": 2.8, "resistivity_times_mean_free_path_along_best_axis_1e-16_ohm_m2": 24.4, "resistivity_times_mean_free_path_along_worst_axis_1e-16_ohm_m2": 36.3}, "structure": {"cell": {"a": 3.742, "c": 12.451}, "sites": [["Zr", "2b", "1/3", "2/3", 0], ["Ti", "2b", "1/3", "2/3", 0.2659], ["As", "2a", 0, 0, 0.3729], ["As", "2b", "1/3", "2/3", 0.6393]], "relaxed_in": "r²SCAN", "starting_structure": "a calculated one from the Open Quantum Materials Database"}, "ground_state": {"method": "r²SCAN", "program": "dft", "energy_above_hull_meV_per_atom": 9, "magnetic_order": "none"}, "notes_on_the_results": {"notes": ["The plasma frequency is 2.80 eV in the ab plane and 2.05 along c, with a root mean square of 2.57. On their own k-mesh, these sums have 0.41 states per eV and atom at the Fermi level.", "The resistivity times λ is 24.4 × 10⁻¹⁶ Ω m² in the ab plane and 36.3 along c, with a harmonic mean of 27.4."]}, "run_times": {"this_property": ["r²SCAN single point with band energies, 2 runs (8 atoms, 484 k-points): 28 s (bands at 60 k-points) and 36 s (bands at 144 k-points) on 4 vCPUs (AMD EPYC).", "r²SCAN single point with band energies, 3 runs (8 atoms, 484 k-points): from 13 s to 22 s (both of those: bands at 320 k-points) on 16 vCPUs (AMD EPYC), summing to 53 s.", "BoltzTraP2, band interpolation and Boltzmann transport, 3 runs (8 atoms, 9 bands): from 4 s (325 irreducible k-points) to 5 s (144 irreducible k-points) on 4 vCPUs (Intel Xeon), summing to 14 s.", "Together these used 19 vCPU-minutes."]}}